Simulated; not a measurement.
{"formula": "Sr3Ni2Ge4", "space_group": "C2/m", "property": "optical response and colour of a metal", "method": {"name": "r²SCAN", "program": "dft", "known_error": "In our tests on 21 metals, its reflectance near 633 nm missed the measured one by 4 percentage points in the median, but by 19 to 28 in copper, TiN and AuAl₂, and in an earlier test by 38 in VN."}, "notes": ["The spectrum is that of independent particles, without local fields or spin–orbit coupling. The free electrons' damping isn't calculated, but taken as 0.1 eV. The transitions between bands are smeared by 0.1 eV, and their lifetimes, which would smooth peaks and dips, are left out.", "The lowest plasmon is taken as the first energy at which ε₁ rises through zero with an ε₂ under 2, or under 5 if that zero is sharp. The strongest peak of energy loss can lie far higher. Over 8 eV ε₁ often grazes zero, so the plasmon can be many eV wide, and another zero could have counted. Its energy hasn't been tested against measurement."], "values": {"unscreened_plasma_energy_of_free_electrons_eV": 3.63, "least_unscreened_plasma_energy_over_polarisations_eV": 0.97, "polarisation_of_plasmon_and_onset": "in the direction in which the crystal conducts best", "lowest_plasmon_eV": 12.96, "interband_onset_eV": null, "reflectance_percent": {"450 nm": 37, "550 nm": 42, "633 nm": 48, "650 nm": 48}, "permittivity_at_633_nm": {"ε1": -0.36, "ε2": 11}, "dip_in_reflectance": {"wavelength_nm": 470, "reflectance_percent": 36}, "interband_ε2": {"0.5 eV": 44, "0.75 eV": 21, "1 eV": 14, "1.25 eV": 13, "1.5 eV": 9.8, "2 eV": 9.7, "3 eV": 11, "5 eV": 6.2}, "plasmonic_quality_−ε1/ε2_at_633_nm": 0.03, "colour_CIELAB": {"L*": 71, "a*": 5, "b*": 6, "C*": 7}, "sunlight_absorbed_by_an_opaque_piece_percent": 51, "daylight_through_a_10_nm_film_percent": 42, "width_of_hyperbolic_range_eV": 0.66, "absorption_of_a_small_sphere_in_water_um2_per_um3": {"400 to 700 nm": 19, "700 to 1350 nm": 6.4}, "mean_interband_ε2_from_800_to_2500_nm": 18}, "structure": {"cell": {"a": 11.949, "b": 4.031, "c": 8.701, "beta": 95.05}, "sites": [["Sr", "2a", 0, 0, 0], ["Sr", "4i", 0.3347, 0, 0.3378], ["Ni", "4i", 0.3904, 0, 0.7213], ["Ge", "4i", 0.058, 0, 0.3811], ["Ge", "4i", 0.2833, 0, 0.9307]], "relaxed_in": "r²SCAN", "starting_structure": "a calculated one from the Alexandria database"}, "ground_state": {"method": "r²SCAN", "program": "dft", "energy_above_hull_meV_per_atom": 30, "magnetic_order": "none"}, "notes_on_the_results": {"notes": ["A reflectance is a flat surface's at normal incidence, and the colour is that of its mirror reflection in daylight. They and ε are means over polarisations. The film is free-standing, and the sunlight is AM1.5G. The sphere is far smaller than the wavelength, and a value for a range is a mean over photon energy. The dip is the lowest clear local minimum from 390 to 750 nm, and its place is only rough.", "The crystal is so anisotropic that the film is calculated from the whole tensor of ε, and not from its mean. The film's value is the daylight that passes through flat grains which are much wider than the wavelength, averaged over all their orientations, for unpolarised light that falls face on. A single crystal 10 nm thick would pass 39 to 48%, depending on its orientation. A film whose grains are far smaller than its thickness would pass 43%, by Bruggeman's effective medium. We haven't tested either model of the grains against a measured film, and grains of a size between them can give a value outside both.", "The free electrons' plasma energy is 3.63 eV (5.0 along b, 3.7 at 32° from c and 1.0 at 37° from a). The plasmon is given for light polarised in the direction in which the crystal conducts best. That polarisation's ε₁ first rises through zero at 2.29 eV, but with an ε₂ of 7.5 that is too damped to count as a plasmon. The lowest zero that is sharp, or has little loss, is the plasmon at 12.96 eV.", "Up to 8 eV, the mean ε₂ of the transitions between bands has a local peak of 11 at 3.0 eV. For light polarised in the direction in which the crystal conducts best, the ε₂ of the transitions between bands is already over 1 at 0.3 eV, the lowest energy that is looked at, so no onset is given. A clear window, in which it stays under 1 just above the plasmon, is looked for only where the plasmon lies under 5 eV.", "At 633 nm, by axis, ε is −6.4 + 17i at 30° from c, −4.4 + 9.1i along b and 9.7 + 5.7i at 36° from a. Depending on the polarisation, the reflectance runs from 31 to 60%, a contrast of 29 points.", "Between 0.5 and 5 eV, a small sphere of it in water absorbs with its most prominent peak at 2.39 eV, where its cross-section for each volume is 22 μm² per μm³ and ε is −2.7 + 6.4i for the polarisation that absorbs most. By 5 eV that cross-section has risen further, to 66. The sphere's plasmon needs ε₁ near −3.5 and a small ε₂.", "From 0.33 eV to 0.99 eV the crystal is hyperbolic: ε₁ is negative for one polarisation and positive for another, and in both larger in size than ε₂. The loss matters least at 0.37 eV, where ε is −135 + 88i along b and 5.9 + 3.5i at 35° from a. Its lower end is set by the positive ε₁, and just beyond it ε is 3.7 + 4.1i at 35° from a. Its upper end is set by the negative ε₁, and just beyond it ε is −17 + 18i at 35° from c."]}, "run_times": {"this_property": ["r²SCAN single point with independent-particle optics (9 atoms, 324 k-points, 146 bands, k·p interpolation between the k-points): 72 s on 16 vCPUs (Intel Xeon)."]}}